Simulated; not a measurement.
{"formula": "Rb2UF6", "space_group": "Immm", "property": "refractive index and optical absorption", "method": {"name": "r²SCAN+U by independent particles, moved to HSE06's gap, without excitons, local fields, phonons or spin–orbit coupling", "program": "dft", "known_error": "We have no test on magnets, and in our tests on 54 other crystals with direct gaps over 1.2 eV, it missed the refractive index measured below the gap by 3% on average."}, "notes": ["In a magnet one shift for all transitions is crude, and those within an ion's own shell, which colour many such crystals, are missing. With uranium, spin–orbit coupling could lower the edge by anything from almost nothing to about 1.2 eV, and no value from this spectrum is corrected for that. If p, d or f levels of uranium form a band edge, spin–orbit coupling mixes them, which can brighten a weak or forbidden transition, though not one that parity forbids, and can shrink the spread between polarisations. r²SCAN+U misplaces the f levels of uranium, so the transitions from or to them are unreliable.", "Spin–orbit coupling, which is left out, splits a partly filled f shell, and may change the gap and this spectrum markedly.", "The onsets share the error of HSE06's gap. We have no test on such magnets, and in our tests on four magnetic dioxides of actinides HSE06 missed the measured gap by 0.3 eV on average.", "Coordinates of k are in the reciprocal axes of the conventional cell.", "The remaining notes are on the crystal's structure and ground state.", "The ground state's moments on uranium are the spins alone, without the orbital moments that spin–orbit coupling brings. The real moments on uranium, and their order, may be quite different, or they may vanish.", "In our tests on UO₂, CeO₂ and CeF₃, the gap in r²SCAN+U was about 1 to 3 eV too narrow (against the measured gaps in Chen and Kaltsoyannis, J. Phys. Chem. C 126, 11426, 2022; Lukens et al., Chemical Science, 2023; and Itoh et al., Journal of Luminescence, 2009).", "With spin–orbit coupling a gap in r²SCAN+U is usually too narrow, so it needn't be nearer the real one than the gap without.", "r²SCAN+U can choose the wrong magnetic order, or give one to a crystal that really has none."], "caution": "Some of these results are doubtful; see the notes after them.", "structure": {"cell": {"a": 4.162, "b": 6.451, "c": 12.702}, "sites": [["Rb", "4i", 0, 0, 0.3342], ["U", "2a", 0, 0, 0], ["F", "4h", 0, 0.3092, 0.5], ["F", "8l", 0, 0.2152, 0.1355]], "relaxed_in": "r²SCAN+U (U = 1 eV on uranium)", "starting_structure": "a guess, made by putting other elements into another crystal's structure, and relaxing or resizing it with learned potentials"}, "values": {"refractive_index_at_long_wavelengths": 1.49, "electronic_permittivity": 2.21, "refractive_index_at_589_nm": 1.5, "refractive_index_at_589_nm_by_polarisation": {"along a": 1.49, "along b": 1.49, "along c": 1.51}, "birefringence_at_long_wavelengths": 0.018, "birefringence_at_589_nm": 0.018, "abbe_number": 76, "onset_of_direct_absorption_at_1_per_μm_eV": 4.71, "onset_above_band_gap_eV": 1.19, "onset_of_direct_absorption_at_10_per_μm_eV": 7.11, "direct_absorption_at_589_nm_per_μm": 0, "efficiency_of_an_ideal_solar_cell_0.5_μm_thick_by_direct_absorption_percent": 0.0}, "measured": ["Measured on Rb2UF6 (phase not stated): refractive index 1.473 (least principal value).", "Measured on Rb2UF6 (phase not stated): refractive index 1.477 (middle principal value).", "Measured on Rb2UF6 (phase not stated): refractive index 1.487 (greatest principal value)."], "ground_state": {"method": "r²SCAN+U", "program": "dft", "energy_above_hull_meV_per_atom": 0, "magnetic_order": "ferromagnetic", "kind_of_order_is_decided_in_this_method": false}, "notes_on_the_results": {"notes": ["Every transition is moved up by 1.55 eV, which makes the least direct gap 3.53 eV, as in HSE06. That is also its band gap, to within 0.02 eV.", "The transition across r²SCAN+U's least direct gap, at the zone-boundary point k = (0, 0, 1), is forbidden or nearly so: its Kane energy 2|p|²/m is under 0.01 eV. No transition at that point up to 3.0 eV higher has a mean Kane energy of 1 eV.", "Direct absorption that is under 1 per μm, but can still matter in a thick piece, begins at the least direct gap of 3.53 eV.", "Some polarisation reaches 1 per μm at 4.70 eV, but from 4.81 to 6.74 eV none does, and only at 7.10 eV do they all. By axis, it is first reached at 4.70 eV along a, 7.10 eV along b and 6.75 eV along c. In between, the strongest absorption falls back to 0.00 per μm, at 5.48 eV.", "Up to 11 eV, the mean ε₂, smoothed by 0.1 eV, has peaks of 0.59 at 7.3 eV, 0.88 at 8.4 eV, 0.86 at 9.1 eV and 0.96 at 9.9 eV.", "A weaker band lies below the main absorption, and the onset at 1 per μm may be either's.", "The remaining notes are on the crystal's structure and ground state.", "The magnetic order is undecided, since the lowest states are too close to rank with confidence."]}, "run_times": {"this_property": ["HSE06 single point with band energies, 2 runs (9 atoms, 48 k-points, bands at 4 k-points, spin-polarised): 2.2 min each on 16 vCPUs (Intel Xeon).", "PBEsol+U single point, 2 runs (9 atoms, 16 k-points, spin-polarised): 6 to 8 s each on 4 vCPUs (Intel Xeon).", "PBEsol+U search for the lowest filling of the orbitals (9 atoms, 16 k-points, spin-polarised, light settings): 23 s on 4 vCPUs (Intel Xeon).", "r²SCAN+U single point with independent-particle optics, 2 runs (9 atoms, 240 k-points, spin-polarised): 62 s (1 k-point for the optics, 27 empty bands) and 35 min (46 empty bands, k·p interpolation between the k-points) on 4 vCPUs (Intel Xeon).", "Together these used 3.6 vCPU-hours."]}}